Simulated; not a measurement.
{"property": "formation energy and charge levels of a defect in a 2D semiconductor or insulator", "host": "monolayer MoS₂ (2H) under 2% biaxial compression", "formula": "MoS2", "defect": "O on a site of S", "symbol": "O_S", "series": ["Atoms on a site of S, in monolayer MoS₂ under 2% biaxial compression, with what is put in changing", "O_S in monolayer MoS₂, with the biaxial strain changing"], "method": "Plane-wave PAW DFT in our DFT code, on a free-standing monolayer that repeats only in its plane, with no symmetry and no vibrations. r²SCAN+rVV10 made 53 rough relaxations in a cell of 48 sites at one k-point, from different sites, remade bonds, random moves and net spins, and from the lowest neutral shapes among 120 relaxations in the learned potential PET-MAD and in another. r²SCAN+rVV10 relaxed the lowest few at each charge in the main cell of 108 sites at Γ, and HSE06, which has no dispersion here, relaxed the lowest few of those, and each charge's shape at the next. r²SCAN+rVV10 also tried HSE06's lowest. rev-vdW-DF2 relaxed only r²SCAN+rVV10's lowest, or failing that HSE06's. Each of these three functionals has its own lattice, which is strained and held. Forces were brought under 0.025 eV/Å. The charges from −2 to +2 were tried. The screened hybrid is a single point on HSE06's structure. It is r²SCAN with a share of exact exchange that follows the sheet's calculated screening, from 6% at short range to 100% at long range. Spin–orbit coupling is only in the values that name it, which are single points with any moment along the normal. Each listed charge's lowest state in the main cell was tested by our DFT code's search for lower electronic states. A charged cell is corrected to a lone defect by our own form of the dielectric-slab correction (after Komsa and others, Phys. Rev. X 4, 031044), with r²SCAN+rVV10's static polarisabilities and the far atoms' potentials.", "lab_check_and_known_error": "This kind missed its lab check for levels, sites and ionisation energies, and passed it for the type of doping. The levels were measured by tunnelling in Mo and W dichalcogenides on substrates, while these sheets are free, and are themselves uncertain by 0.1 to 0.35 eV. With spin–orbit shifts added, HSE06's one-electron levels missed 21 measured depths by 0.30 eV on average (14% of the gap, against a mark of 10%), mostly by being shallower, and ordered 87% of clearly different pairs rightly. Its charge transition levels missed 12 by 0.29 eV (15%), the screened hybrid's by 0.27 (14%), and both ordered only 55% rightly. HSE06 had the measured type of doping in 24 of 26 cases, and the site, shape or spin in 10 of 14, some of them measured on thicker crystals, and two hosts' ionisation energies missed by 3% on average. Before doubtful measurements were set aside those were 25 of 29, 10 of 15 and, for three hosts, 6%. No formation energy was checked against a measurement. In r²SCAN+rVV10, and mostly in Mo and W dichalcogenides, a cell about twice as large moved formation energies and levels by 0.02 eV on average (under 1% of the mean energy or gap), though a shallow carrier's can move by 0.2. In that functional VASP repeated 49 formation energies to 0.02 eV on average (0.7% of their mean size), and 99 levels to under 0.01 eV (0.3% of the gap). In 59 cases from across this kind, a search with three times the starts found an HSE06 state that was over 0.1 eV lower (4% of a typical gap) at 10 of 195 charges, by up to 0.85 eV, though at none in a Mo or W dichalcogenide.", "definitions": "A defect counts as named while its guests stay near their sites and no other atom leaves its own by most of a bond. Other defects of the same atoms, such as swaps, weren't searched in full. Charge transition levels are thermodynamic, between the lowest shapes and spins found at each charge, and include the weakly screened energy of charging a sheet in vacuum. Of the band gaps, only the screened hybrid's and G₀W₀'s have that energy too, so a level just beyond another method's edge (a negative depth) can be inside a free sheet's gap. The screened hybrid's depths can be a few tenths of an eV too large, as its gap is mostly wider than G₀W₀'s and lacks spin–orbit coupling. A substrate or a dielectric would narrow the gap, and make donors and acceptors shallower. A carrier spreads over the cell if its mean weight on the outer half of the atoms is over 60% of that on all. A charge that is only such a carrier isn't counted, and a method that doesn't hold a charge has no value for its levels. A defect that is positive at mid-gap acts as a donor, and one that is negative as an acceptor, while a neutral one may still be a deep trap. There two charges are given where a level lies within 0.1 eV, and a neutral defect's spread carrier counts as given up. The screening length is 2π times the in-plane polarisability. One-electron levels are Kohn–Sham eigenvalues above that method's valence band, aligned by the far atoms with no charge correction. They're among the ten bands on either side of the last filled one, less those that spread over the cell. Without spin or spin–orbit coupling each holds two electrons. HSE06's solid reservoirs have r²SCAN+rVV10's cells, which are scaled to its own minimum unless they hold layers, chains or molecules. In a limit that is rich in one of the host's elements, the monolayer sets the other's, and no further compound is considered. A method in which the monolayer is unstable against its elements has no such limits. Heights count from the bent sheet, and nearest atoms are in Å from the defect's middle, with z along the normal. Moments are Hirshfeld's. A small v is a vacancy.", "notes": ["At the charge +2, r²SCAN+rVV10 didn't hold a further hole at the defect.", "At the charge +1, r²SCAN+rVV10 didn't hold a further hole at the defect.", "At the charge -1, HSE06 didn't hold a further electron at the defect.", "At the charge -2, r²SCAN+rVV10 didn't hold a further electron at the defect."], "host_values": {"lattice_constants_Å": {"HSE06": [3.087], "r²SCAN+rVV10": [3.109], "rev-vdW-DF2": [3.107]}, "bonds_in_HSE06_Å": {"Mo–S": [2.37]}, "band_gap_eV": {"HSE06": 2.5, "screened hybrid": 3.01, "r²SCAN+rVV10": 2.03, "rev-vdW-DF2": 1.81, "r²SCAN+rVV10 with spin–orbit coupling": 1.92}, "valence_band_from_the_vacuum_eV": {"HSE06": -6.28, "screened hybrid": -6.58, "r²SCAN+rVV10": -6.1, "rev-vdW-DF2": -6.07, "r²SCAN+rVV10 with spin–orbit coupling": -6.03}, "static_screening_length_in_r²SCAN+rVV10_Å": 41.1, "formation_energy_eV_per_formula_unit": {"HSE06": -2.88, "r²SCAN+rVV10": -2.73, "rev-vdW-DF2": -2.64}}, "formation_energy_when_neutral_eV": {"from O₂ gas and α-S": {"HSE06": -1.29, "r²SCAN+rVV10": -1.62, "rev-vdW-DF2": -1.61}, "on the two limits": "They are lower bounds, since a guest's own compounds with the host's elements may form first, which can raise them by several eV.", "Mo-rich, with O from O₂ gas": {"HSE06": -2.73, "r²SCAN+rVV10": -2.99, "rev-vdW-DF2": -2.93}, "S-rich, with O from O₂ gas": {"HSE06": -1.29, "r²SCAN+rVV10": -1.62, "rev-vdW-DF2": -1.61}}, "charge_with_the_Fermi_level_at_mid_gap": {"HSE06": "0", "screened hybrid": "0", "r²SCAN+rVV10": "0", "rev-vdW-DF2": "0"}, "charges_stable_within_the_gap": {"HSE06": [0], "screened hybrid": [0]}, "charge_transition_levels": [], "agreement_of_the_methods": "HSE06, r²SCAN+rVV10 and rev-vdW-DF2 agree on the sign of the formation energy from the elements, and span 0.33 eV, or 20% of the largest. HSE06, screened hybrid, r²SCAN+rVV10 and rev-vdW-DF2 agree on its charge at mid-gap.", "states": [{"charge": 0, "method": "HSE06", "net_spin_μB": 0, "structure": "One O lies 0.54 Å inwards from a site of S, with 3 Mo at 2.03 Å.", "Bader_charges_e": ["O -1.07"], "one_electron_levels_in_the_gap_eV": {"HSE06": [], "r²SCAN+rVV10 with spin–orbit coupling": []}, "nearest_atoms": ["O 0.00 0.00 0.96", "Mo 0.00 -1.72 -0.11", "Mo 1.49 0.86 -0.11", "Mo -1.49 0.86 -0.11", "S 0.00 0.00 -1.77", "S 1.50 -2.61 1.51", "S 3.01 0.01 1.51", "S 1.51 2.61 1.51", "S -1.50 -2.61 1.51", "S -1.51 2.61 1.51", "S -3.01 0.00 1.51"]}], "run_times": ["r²SCAN+rVV10 single point in our DFT code (48 atoms): 12 s on 4 vCPUs (AMD EPYC).", "r²SCAN+rVV10 rough relaxations of the search, up to eight in turn, in our DFT code, 13 runs (48 atoms): 32 to 1,466 s each on 4 vCPUs (AMD EPYC, Intel Xeon).", "relaxations with a learned potential, and not DFT (48 atoms): 10 s on one shared H100.", "relaxations with the learned potential PET-MAD, and not DFT (48 atoms): 83 s on 16 vCPUs (Intel Xeon).", "r²SCAN+rVV10 single point in our DFT code, 3 runs (108 atoms): 45 to 112 s each on 16 vCPUs (AMD EPYC, Intel Xeon).", "r²SCAN+rVV10 relaxation in our DFT code, 8 runs (108 atoms): 72 to 692 s each on 16 vCPUs (AMD EPYC, Intel Xeon, Intel Xeon 6975P-C).", "HSE06 single point in our DFT code (108 atoms): 137 s on 16 vCPUs (AMD EPYC).", "HSE06 relaxation in our DFT code (108 atoms): 137 s on 16 vCPUs (AMD EPYC).", "HSE06 relaxation in our DFT code (108 atoms): 28 s on one H100.", "HSE06 search for a lower electronic state in our DFT code (108 atoms): 2,739 s on 16 vCPUs (Intel Xeon).", "r²SCAN+rVV10 search for a lower electronic state in our DFT code (108 atoms): 265 s on 16 vCPUs (AMD EPYC).", "screened hybrid single point in our DFT code (108 atoms): 1,983 s on 16 vCPUs (Intel Xeon).", "screened hybrid single point with a search for a lower electronic state in our DFT code (108 atoms): 34 s on one H100.", "rev-vdW-DF2 single point in our DFT code (108 atoms): 53 s on 16 vCPUs (Intel Xeon).", "rev-vdW-DF2 relaxation with a search for a lower electronic state in our DFT code (108 atoms): 54 s on 16 vCPUs (AMD EPYC).", "r²SCAN+rVV10 spin–orbit single point in our DFT code (108 atoms): 14 s on one H100.", "r²SCAN+rVV10 spin–orbit single point with a search for a lower electronic state in our DFT code (108 atoms): 21 s on one H100."]}